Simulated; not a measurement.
{"property": "formation energy and charge levels of a defect in a 2D semiconductor or insulator", "host": "monolayer PtS₂ (1T)", "formula": "PtS2", "defect": "an adatom of In", "symbol": "In_ad", "series": ["Adatoms on monolayer PtS₂, with what is put in changing", "Monolayers with In as an adatom, with the host changing"], "method": "Plane-wave PAW DFT in our DFT code, on a free-standing monolayer that repeats only in its plane, with no symmetry and no vibrations. r²SCAN+rVV10 made 83 rough relaxations in a cell of 36 sites at one k-point, from different sites, remade bonds, random moves and net spins, and from the lowest neutral shapes among 120 relaxations in the learned potential PET-MAD and in another. r²SCAN+rVV10 relaxed the lowest few at each charge in the main cell of 75 sites at Γ, and HSE06, which has no dispersion here, relaxed the lowest few of those, and each charge's shape at the next. r²SCAN+rVV10 also tried HSE06's lowest. rev-vdW-DF2 relaxed only r²SCAN+rVV10's lowest, or failing that HSE06's. Each of these three functionals has its own lattice, which is held. Forces were brought under 0.025 eV/Å. The charges from −2 to +2 were tried. The screened hybrid is a single point on HSE06's structure. It is r²SCAN with a share of exact exchange that follows the sheet's calculated screening, from 7% at short range to 100% at long range. Spin–orbit coupling is only in the values that name it, which are single points with any moment along the normal. Each listed charge's lowest state in the main cell was tested by our DFT code's search for lower electronic states. A charged cell is corrected to a lone defect by our own form of the dielectric-slab correction (after Komsa and others, Phys. Rev. X 4, 031044), with r²SCAN+rVV10's static polarisabilities and the far atoms' potentials.", "lab_check_and_known_error": "This kind missed its lab check for levels, sites and ionisation energies, and passed it for the type of doping. The levels were measured by tunnelling in Mo and W dichalcogenides on substrates, while these sheets are free, and are themselves uncertain by 0.1 to 0.35 eV. With spin–orbit shifts added, HSE06's one-electron levels missed 21 measured depths by 0.30 eV on average (14% of the gap, against a mark of 10%), mostly by being shallower, and ordered 87% of clearly different pairs rightly. Its charge transition levels missed 12 by 0.29 eV (15%), the screened hybrid's by 0.27 (14%), and both ordered only 55% rightly. HSE06 had the measured type of doping in 24 of 26 cases, and the site, shape or spin in 10 of 14, some of them measured on thicker crystals, and two hosts' ionisation energies missed by 3% on average. Before doubtful measurements were set aside those were 25 of 29, 10 of 15 and, for three hosts, 6%. No formation energy was checked against a measurement. In r²SCAN+rVV10, and mostly in Mo and W dichalcogenides, a cell about twice as large moved formation energies and levels by 0.02 eV on average (under 1% of the mean energy or gap), though a shallow carrier's can move by 0.2. In that functional VASP repeated 49 formation energies to 0.02 eV on average (0.7% of their mean size), and 99 levels to under 0.01 eV (0.3% of the gap). In 59 cases from across this kind, a search with three times the starts found an HSE06 state that was over 0.1 eV lower (4% of a typical gap) at 10 of 195 charges, by up to 0.85 eV, though at none in a Mo or W dichalcogenide.", "definitions": "A defect counts as named while its guests stay near their sites and no other atom leaves its own by most of a bond. Other defects of the same atoms, such as swaps, weren't searched in full. Charge transition levels are thermodynamic, between the lowest shapes and spins found at each charge, and include the weakly screened energy of charging a sheet in vacuum. Of the band gaps, only the screened hybrid's and G₀W₀'s have that energy too, so a level just beyond another method's edge (a negative depth) can be inside a free sheet's gap. The screened hybrid's depths can be a few tenths of an eV too large, as its gap is mostly wider than G₀W₀'s and lacks spin–orbit coupling. A substrate or a dielectric would narrow the gap, and make donors and acceptors shallower. A carrier spreads over the cell if its mean weight on the outer half of the atoms is over 60% of that on all. A charge that is only such a carrier isn't counted, and a method that doesn't hold a charge has no value for its levels. A defect that is positive at mid-gap acts as a donor, and one that is negative as an acceptor, while a neutral one may still be a deep trap. There two charges are given where a level lies within 0.1 eV, and a neutral defect's spread carrier counts as given up. The screening length is 2π times the in-plane polarisability. One-electron levels are Kohn–Sham eigenvalues above that method's valence band, aligned by the far atoms with no charge correction. They're among the ten bands on either side of the last filled one, less those that spread over the cell. Without spin or spin–orbit coupling each holds two electrons. HSE06's solid reservoirs have r²SCAN+rVV10's cells, which are scaled to its own minimum unless they hold layers, chains or molecules. In a limit that is rich in one of the host's elements, the monolayer sets the other's, and no further compound is considered. A method in which the monolayer is unstable against its elements has no such limits. Heights count from the bent sheet, and nearest atoms are in Å from the defect's middle, with z along the normal. Moments are Hirshfeld's. A small v is a vacancy.", "notes": ["HSE06 suits metals poorly, so its formation energies that rest on metallic Pt are less sure, though the levels don't rest on that. In HSE06, r²SCAN+rVV10 and rev-vdW-DF2 that metal has a cohesion of about 4.9, 6.1 and 5.9 eV an atom.", "In_ad(-1) is counted, in r²SCAN+rVV10 and the runs that start from it, with another shape. There: One In lies 2.21 Å beyond the sheet's outer plane of atoms, in line with a site of S on the sheet's far side along the normal, with 3 S at 2.90 (×2) and 2.91 Å.", "At the charge +2, r²SCAN+rVV10 didn't hold a further hole at the defect.", "In r²SCAN+rVV10 the level to the charge -2 lies well inside the conduction band, and isn't listed.", "In the screened hybrid the charge -1 is stable over less than 0.15 eV, which is within the method's error."], "host_values": {"lattice_constants_Å": {"HSE06": [3.525], "r²SCAN+rVV10": [3.524], "rev-vdW-DF2": [3.551]}, "bonds_in_HSE06_Å": {"Pt–S": [2.38]}, "band_gap_eV": {"HSE06": 2.69, "screened hybrid": 3.16, "r²SCAN+rVV10": 2.06, "rev-vdW-DF2": 1.76, "r²SCAN+rVV10 with spin–orbit coupling": 2.02, "G₀W₀ from r²SCAN, on HSE06's structure": 3.03}, "valence_band_from_the_vacuum_eV": {"HSE06": -7.02, "screened hybrid": -7.26, "r²SCAN+rVV10": -6.68, "rev-vdW-DF2": -6.56, "r²SCAN+rVV10 with spin–orbit coupling": -6.6}, "static_screening_length_in_r²SCAN+rVV10_Å": 37.1, "carriers_trapped_by_the_perfect_sheet": {"about": "In the same cells and methods, the sheet with no defect was searched for a pair of holes or of electrons that traps itself, from joined atoms and broken bonds, and in HSE06 for a single carrier, from a few distortions. A positive depth means that they are lower trapped than in the band, and a negative one that the state is metastable. No barrier to trapping was calculated, and none of this was checked against a measurement.", "states": [{"carriers": "an electron", "structure_in_HSE06": "No bond is made or broken. The largest moment is 0.37 μB, on Pt.", "transition": "(0/-1)", "below_the_conduction_band_eV": {"HSE06": -0.29, "screened hybrid": 0.0}}, {"carriers": "a hole", "structure_in_HSE06": "No bond is made or broken. The largest moment is 0.27 μB, on S.", "transition": "(+1/0)", "above_the_valence_band_eV": {"HSE06": -0.38}}]}, "formation_energy_eV_per_formula_unit": {"HSE06": -1.43, "r²SCAN+rVV10": -1.1, "rev-vdW-DF2": -0.99}}, "formation_energy_when_neutral_eV": {"from solid In (I4/mmm)": {"HSE06": 0.79, "r²SCAN+rVV10": 0.76, "rev-vdW-DF2": 0.57}}, "energy_released_as_the_free_neutral_atom_joins_the_sheet_eV": {"HSE06": 1.52, "r²SCAN+rVV10": 1.89, "rev-vdW-DF2": 1.86}, "charge_with_the_Fermi_level_at_mid_gap": {"HSE06": "+1", "screened hybrid": "+1", "r²SCAN+rVV10": "+1", "rev-vdW-DF2": "+1"}, "charges_stable_within_the_gap": {"HSE06": [1, 0], "screened hybrid": [1, 0, -1]}, "charge_transition_levels": [{"transition": "(+1/0)", "from_the_vacuum_eV": {"HSE06": -5.13, "screened hybrid": -5.2, "r²SCAN+rVV10": -5.23, "rev-vdW-DF2": -5.32, "r²SCAN+rVV10 with spin–orbit coupling": -5.22}, "above_the_valence_band_eV": {"HSE06": 1.89, "screened hybrid": 2.06, "r²SCAN+rVV10": 1.45, "rev-vdW-DF2": 1.24, "r²SCAN+rVV10 with spin–orbit coupling": 1.38}, "below_the_conduction_band_eV": {"HSE06": 0.8, "screened hybrid": 1.1, "r²SCAN+rVV10": 0.61, "rev-vdW-DF2": 0.52, "r²SCAN+rVV10 with spin–orbit coupling": 0.64}}, {"transition": "(0/-1)", "caution": "Some of these results are doubtful; see the notes after them.", "from_the_vacuum_eV": {"HSE06": -4.25, "screened hybrid": -4.28, "r²SCAN+rVV10": -4.35, "rev-vdW-DF2": -4.48, "r²SCAN+rVV10 with spin–orbit coupling": -4.34}, "above_the_valence_band_eV": {"HSE06": 2.76, "screened hybrid": 2.99, "r²SCAN+rVV10": 2.33, "rev-vdW-DF2": 2.08, "r²SCAN+rVV10 with spin–orbit coupling": 2.26}, "below_the_conduction_band_eV": {"HSE06": -0.07, "screened hybrid": 0.17, "r²SCAN+rVV10": -0.26, "rev-vdW-DF2": -0.32, "r²SCAN+rVV10 with spin–orbit coupling": -0.25}, "notes_on_the_results": {"caution": ["The defect overlaps its images, so this value depends on the cell's size. In r²SCAN+rVV10 it moves by +0.14 eV from Γ to the zone's boundary. In the screened hybrid the perfect sheet's own level for trapped electrons is deeper than this one or within 0.2 eV of it, so in this step the defect holds them little better, if at all. At the charge -1, r²SCAN+rVV10 has another shape or spin than HSE06, and rev-vdW-DF2 starts from that."]}}], "agreement_of_the_methods": "HSE06, r²SCAN+rVV10 and rev-vdW-DF2 agree on the sign of the formation energy from the elements, and span 0.22 eV, or 28% of the largest. HSE06, screened hybrid, r²SCAN+rVV10 and rev-vdW-DF2 agree on its charge at mid-gap. From the vacuum, the 4 functionals' (+1/0) levels span 0.19 eV, or 7% of HSE06's gap. From the vacuum, the 4 functionals' (0/-1) levels span 0.23 eV, or 9% of HSE06's gap.", "states": [{"charge": 1, "method": "HSE06", "net_spin_μB": 0, "structure": "One In lies 2.34 Å beyond the sheet's outer plane of atoms, in line with a site of Pt along the normal, with 3 S at 3.10 Å and 1 Pt at 3.59 Å.", "Bader_charges_e": ["In +0.80"], "one_electron_levels_in_the_gap_eV": {"HSE06": ["2.62 (×3): empty, 57% on S, 37% on Pt, 6% on In"], "r²SCAN+rVV10 with spin–orbit coupling": ["1.89 (×4): empty", "1.95 (×2): empty"]}, "charge_correction_eV": 1.05, "nearest_atoms": ["In 0.00 0.00 3.59", "S 1.75 -1.01 1.24", "S 0.00 2.03 1.24", "S -1.76 -1.01 1.24", "Pt 0.00 0.00 -0.01"], "next_states_found": [{"higher_by_eV": {"HSE06": 0.08}, "net_spin_μB": 0, "structure": "One In lies 2.38 Å beyond the sheet's outer plane of atoms, in line with a site of S on the sheet's far side along the normal, with 3 S at 3.12 Å."}]}, {"charge": 0, "method": "HSE06", "net_spin_μB": 1, "structure": "One In lies 2.29 Å beyond the sheet's outer plane of atoms, in line with a site of S on the sheet's far side along the normal, with 1 S at 2.84 Å.", "largest_moments_μB": ["Pt 0.37", "S 0.23", "S 0.10", "In 0.10"], "Bader_charges_e": ["In +0.70"], "one_electron_levels_in_the_gap_eV": {"HSE06": ["1.63: up, filled, 55% on S, 35% on Pt, 10% on In", "0.16: down, filled, 65% on S, 21% on Pt, 14% on In", "2.54: down, empty, 52% on S, 36% on Pt, 12% on In"], "r²SCAN+rVV10 with spin–orbit coupling": ["0.07: filled", "1.66: filled", "1.89: empty"]}, "nearest_atoms": ["In 0.00 0.00 3.57", "S 1.59 0.91 1.39", "S -1.81 0.98 1.27", "S -0.05 -2.07 1.28", "Pt -0.04 2.00 0.07", "Pt 1.73 -1.05 0.07", "Pt -1.80 -1.05 0.04"], "next_states_found": [{"higher_by_eV": {"HSE06": 0.02}, "net_spin_μB": 1, "structure": "One In lies 2.26 Å beyond the sheet's outer plane of atoms, bridging two atoms, with 2 S at 2.80 and 2.97 Å."}, {"higher_by_eV": {"HSE06": 0.06}, "net_spin_μB": 1, "structure": "One In lies 2.28 Å beyond the sheet's outer plane of atoms, in line with a site of S on the sheet's far side along the normal, with 3 S at 3.00 and 3.02 (×2) Å."}]}, {"charge": -1, "method": "HSE06", "net_spin_μB": 0, "structure": "One In lies 2.27 Å beyond the sheet's outer plane of atoms, in line with a site of S on the sheet's far side along the normal, with 1 S at 2.72 Å. Of the host's atoms, these have drawn apart: Pt–S from 2.38 to 2.90 Å and Pt–S from 2.38 to 2.92 Å. The sheet bends by 0.2 Å across the cell.", "Bader_charges_e": ["In +0.60"], "one_electron_levels_in_the_gap_eV": {"HSE06": ["0.20: filled, 56% on S, 43% on Pt", "0.47: filled, 67% on S, 21% on Pt, 12% on In", "1.61: filled, 55% on S, 39% on Pt, 6% on In"], "r²SCAN+rVV10 with spin–orbit coupling": ["0.16 (×2): filled", "1.73 (×2): filled"]}, "charge_correction_eV": 0.77, "nearest_atoms": ["In 0.00 0.00 3.61", "S 0.01 -1.82 1.59", "S -1.76 0.93 1.34", "S 1.78 0.93 1.34", "Pt 0.01 1.91 0.09", "Pt -1.75 -1.13 0.16", "Pt 1.77 -1.13 0.16"], "next_states_found": [{"higher_by_eV": {"HSE06": 0.0}, "net_spin_μB": 0, "structure": "One In lies 2.24 Å beyond the sheet's outer plane of atoms, in line with a site of S on the sheet's far side along the normal, with 2 S at 2.83 Å. Its moments are opposed (a broken-symmetry state), so this isn't a true gap between multiplets."}, {"higher_by_eV": {"HSE06": 0.06}, "net_spin_μB": 2, "structure": "One In lies 2.21 Å beyond the sheet's outer plane of atoms, in line with a site of S on the sheet's far side along the normal, with 2 S at 2.81 Å."}]}], "lowest_neutral_shapes_of_the_search": [{"method": "r²SCAN+rVV10, roughly, in the small cell", "above_the_lowest_eV": 0.0, "net_spin_μB": 1, "structure": "One In lies 2.16 Å beyond the sheet's outer plane of atoms, in line with a site of Pt along the normal, with 2 S at 2.85 and 2.89 Å and 1 Pt at 3.42 Å."}, {"method": "r²SCAN+rVV10, roughly, in the small cell", "above_the_lowest_eV": 0.01, "net_spin_μB": 1, "structure": "One In lies 2.21 Å beyond the sheet's outer plane of atoms, in line with a site of S on the sheet's far side along the normal, with 3 S at 2.90 and 2.98 (×2) Å."}], "run_times": ["r²SCAN+rVV10 single point in our DFT code (36 atoms): 13 s on 4 vCPUs (AMD EPYC).", "r²SCAN+rVV10 rough relaxations of the search, up to eight in turn, in our DFT code, 16 runs (37 atoms): 75 to 3,162 s each on 4 vCPUs (AMD EPYC 9755).", "relaxations with a learned potential, and not DFT (37 atoms): 2 s on one shared H100.", "relaxations with the learned potential PET-MAD, and not DFT (37 atoms): 80 s on 16 vCPUs (AMD EPYC).", "r²SCAN+rVV10 single point in our DFT code, 5 runs (75 to 76 atoms): 23 to 127 s each on 16 vCPUs (AMD EPYC, AMD EPYC 9755, Intel Xeon 6975P-C).", "r²SCAN+rVV10 relaxation in our DFT code, 14 runs (76 atoms): 43 to 1,080 s each on 16 vCPUs (AMD EPYC 9755, Intel Xeon 6975P-C).", "HSE06 single point in our DFT code (75 atoms): 12 s on one H200.", "HSE06 relaxation in our DFT code, 13 runs (76 atoms): 11 to 29 s each on one H100.", "HSE06 search for a lower electronic state in our DFT code, 6 runs (76 atoms): 20 to 37 s each on one H100.", "r²SCAN+rVV10 search for a lower electronic state in our DFT code, 5 runs (76 atoms): 181 to 449 s each on 16 vCPUs (AMD EPYC 9755, Intel Xeon 6975P-C, Intel Xeon Platinum 8488C).", "screened hybrid single point in our DFT code (75 atoms): 20 s on one H200.", "screened hybrid single point with a search for a lower electronic state in our DFT code, 3 runs (76 atoms): 28 to 66 s each on one H100.", "rev-vdW-DF2 single point in our DFT code (75 atoms): 12 s on 16 vCPUs (AMD EPYC).", "rev-vdW-DF2 relaxation with a search for a lower electronic state in our DFT code, 3 runs (76 atoms): 43 to 116 s each on 16 vCPUs (AMD EPYC 9755, Intel Xeon 6975P-C, Intel Xeon Platinum 8488C).", "r²SCAN+rVV10 spin–orbit single point in our DFT code (75 atoms): 12 s on one H200.", "r²SCAN+rVV10 spin–orbit single point with a search for a lower electronic state in our DFT code, 3 runs (76 atoms): 14 to 22 s each on one H100."]}